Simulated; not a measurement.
{"formula": "Si3N4", "space_group": "P31c", "property": "point defect", "of": {"defect": "In on Si's site", "site": ["Si", "6c", 0.082, 0.5125, 0]}, "method": {"name": "HSE06 supercell at one k-point, with the atoms relaxed from where r²SCAN left them after a search in PBEsol, and corrected for its size, with r²SCAN's changes of energy in a larger supercell of 168 atoms", "program": "VASP 6.6.1, with our DFT code for the band gap and the permittivities, and pydefect 0.10.1 for the correction", "known_error": "Only two deep acceptors' levels were checked, which were 0.06 and 0.13 eV deeper than measured; it binds localised holes less deeply than our study in r²SCAN, by up to 2 eV in the widest gaps; those tests had no larger supercell and no relaxation in the hybrid. This method failed a later check on impurities of many sorts, though it would have passed without the cases in Ge. It missed 11 of 52 measured levels, and we allowed at most a fifth. With each missed one put at a band edge, it was off by 17% of the gap on average, and a guess of mid-gap by 24%. That leaves out 54 more, which it hadn't settled or hadn't been run for. Of the 33 in hosts other than Ge it missed 2, and was off by 9%, against that guess's 24%."}, "notes": ["The remaining notes are on the crystal's structure and ground state.", "The gap in r²SCAN is typically 20 to 30% too narrow, by our tests."], "caution": "Some of these results are doubtful; see the notes after them.", "values": {"host_band_gap_eV": 6.13, "stable_charges": [1, -1], "further_charges_may_be_stable": true, "transition_levels": [{"charges": "+1/-1", "above_valence_band_eV": 0.69, "below_conduction_band_eV": 5.45}]}, "structure": {"cell": {"a": 7.752, "c": 5.62}, "sites": [["Si", "6c", 0.082, 0.5125, 0], ["Si", "6c", 0.0863, 0.8329, 0.2921], ["N", "2a", 0, 0, 0.2927], ["N", "2b", "1/3", "2/3", 0.9444], ["N", "6c", 0.0034, 0.6852, 0.0386], ["N", "6c", 0.0455, 0.3902, 0.2727]], "relaxed_in": "r²SCAN", "starting_structure": "a calculated one from the Materials Project"}, "ground_state": {"method": "r²SCAN", "program": "our DFT code", "energy_above_hull_meV_per_atom": 0, "magnetic_order": "none"}, "notes_on_the_results": {"notes": ["Charges from +1 to −1 were calculated, in a supercell of 84 atoms whose images lie 9.6 Å apart. There, at one mean-value k-point, away from Γ, VASP relaxed 36 defect structures with PBEsol, and then, with r²SCAN, the best at each charge that the defect held. A relaxation stops, often at its first step in the second functional, once it is predicted to gain under 4 meV more in the first or 8 meV in the second, and that gain is counted. One that runs out of steps may have up to 50 meV left. The size correction (after Kumagai and Oba) uses a static permittivity of 7.6 to 7.8 by axis. Each of two sites of Si had its own search through the charges. The numbers here are for the site Si1, on which the defect costs least in r²SCAN, to within 0.05 eV, at a charge of 0.", "VASP then relaxed the perfect cell and four of the defect's structures in HSE06, on the same lattice. The perfect cell's atoms moved by up to 0.01 Å, which gained 0.00 eV, and the defect's structures were given the same moves beforehand. The valence-band top is the perfect cell's highest level, moved by r²SCAN's step from its k-point to the true top, and the gap of 6.1 eV is HSE06's by our DFT code.", "With r²SCAN, VASP also relaxed the states that are stable or nearly so in a larger supercell, of 168 atoms whose images lie 13.4 Å apart, and corrected them likewise. That changed their energies by +0.06 eV at +1, −0.02 eV at 0 and −0.04 eV at −1. HSE06 wasn't run in that cell, and its energies at those charges are given the same changes.", "As the Fermi level rises through the gap, the defect's charge goes from +1 to −1. (+1/−1) lies 0.69 eV above the valence-band top and 5.45 eV below the conduction-band bottom. It takes more than one electron at once, but there the charge 0 lies 0.09 eV higher, so near that a negative U isn't shown.", "Counting from the valence-band top, the study from r²SCAN's energies, in the same gap, has (+1/0) unsettled at 0.38 eV; (0/−1) at 1.00 eV. That study's energy at a charge of 0 isn't plain r²SCAN's, whose self-interaction tends to spread a carrier. The trapped hole's energy is taken from its orbital, as calculated in the same structure without that carrier.", "At a charge of −1, it has 4 N at 1.99 to 2.04 Å, where Si had 4 N at 1.74 Å. At a charge of +1, it has 4 N at 2.05 to 2.35 Å, where Si had 4 N at 1.74 Å (of which 1 N is now 4.21 Å away), and lies 1.6 Å off the site, and one N atom has moved 0.9 Å away from the defect's site, and two N have formed a bond of 1.50 Å.", "The defect's own relaxation in HSE06 gained 0.02 eV at +1, 0.01 eV at 0 and 0.00 eV at −1. With self-interaction taken out, the study in r²SCAN traps a hole 1.00 eV from the valence-band top, at a charge of 0. Methods can differ by half an eV or more on such a carrier, even on one structure.", "The following capture's numbers are only for information, and aren't settled, since one of its two states isn't counted as stable. At a charge of 0 the defect can capture an electron from the conduction-band bottom, which frees 5.53 eV. The atoms then move, by 1.6 amu^½ Å in mass-weighted distance, and give 0.88 eV to phonons, so the emission peaks at 4.66 eV. Of that relaxation, 0.24 eV is the correction for the cell's size, mostly for the ions' polarisation beyond it. The motion and its forces are only those within the cell. By the forces that set off that motion, the phonons' mean energy is 87 meV, and so the Huang–Rhys factor is 10. That makes the band 0.65 eV wide at half its height in the cold, and 0.67 eV at 300 K. The two states' parabolas cross 6.2 eV up, which is the classical barrier to capture without light. Any error in HSE06's gap passes into these energies. This capture is at the level (0/−1), 0.60 eV above the valence-band top and 5.53 eV below the conduction-band bottom. That isn't among the levels above, since the state at a charge of 0 misses being stable by 0.09 eV where it comes nearest. In that state, with one unpaired electron and 71% of the atoms' spin on one N, it has 4 N at 1.97 to 2.12 Å, where Si had 4 N at 1.74 Å.", "The levels on the other site are only for information, and are from r²SCAN's energies in the first supercell, counted from HSE06's valence-band top. On Si2 it costs 0.12 eV more in mid-gap, and has (0/−1) at 1.13 eV.", "No charge more negative than −1 was calculated, so any level at which this In takes electrons into its own s shell is missing. This In has no valence electron left to give once the defect's charge is −1, so at +1 the further holes are on the host's atoms. Only the nearest neighbours are listed, so longer bonds may be left out. An element's sites are numbered in the order in which the structure lists them.", "HSE06 often makes so wide a gap too narrow, by a few tenths of an eV or, in the widest, by over 2 eV, so levels may lie further from one edge or both than is given, and one just inside the true gap may be missed.", "Another form of this crystal is 3 meV per atom lower, so this one may be unstable to a distortion that this supercell can't hold.", "The functionals r²SCAN and HSE06 agree that this defect can turn positive (a donor level) or negative (an acceptor level), but not on its charges: in r²SCAN it is stable at a charge of +1, 0 and −1; in HSE06 at +1 and −1. A level counts here however deep it is, and needn't dope the crystal. Further charges may be stable in each. No level has a value in two of them. These results aren't independent: the hybrid starts from r²SCAN's structures and spins and tries no other charge, and r²SCAN takes HSE06's band edges. The defect wasn't calculated in DD-RSH-CAM.", "Across a series of dopants on Si's site in this crystal, r²SCAN, HSE06 and DD-RSH-CAM mostly agree on the trend of the levels that all three give as values. Among 11 dopants, 38 pairs of those levels have the same charges and lie at least 5% of the gap apart in some functional, and all three put 37 of these pairs in the same order. That leaves out any level that one of them doesn't settle, on which they may agree less. On whether a dopant can turn positive, negative, both or neither anywhere in the gap, they agree for 6 of the 7 whose stable charges all three give."]}, "run_times": {"this_property": ["Our DFT code, r²SCAN single point (28 atoms, 36 k-points): 8 s on 4 vCPUs (AMD EPYC).", "Our DFT code, HSE06 single point with band energies (28 atoms, 24 k-points, bands at 1 k-point): 51 s on 16 vCPUs (AMD EPYC).", "Our DFT code, r²SCAN single point with band energies (28 atoms, 80 k-points, bands at 4 k-points): 10 s on 4 vCPUs (AMD EPYC).", "Our DFT code, r²SCAN DFPT Γ-point phonons, permittivity and Born charges with their ground state (28 atoms, 36 k-points, further k-points of its own for the field's response): 52 s on 16 vCPUs (AMD EPYC).", "pydefect, finite-size charge corrections, 54 runs: 2 to 4 s each on 4 vCPUs (AMD EPYC), summing to 2.4 min.", "Its runs, timed or not, include those on the perfect crystal, and the semilocal search for the defect's structures."]}}